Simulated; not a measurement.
{"formula": "Zr4CuZn", "space_group": "I422", "property": "optical response and colour of a metal", "method": {"name": "r²SCAN", "program": "dft", "known_error": "In our tests on 21 metals, its reflectance near 633 nm missed the measured one by 4 percentage points in the median, but by 19 to 28 in copper, TiN and AuAl₂, and in an earlier test by 38 in VN."}, "notes": ["The spectrum is that of independent particles, without local fields or spin–orbit coupling. The free electrons' damping isn't calculated, but taken as 0.1 eV. The transitions between bands are smeared by 0.1 eV, and their lifetimes, which would smooth peaks and dips, are left out.", "A reflectance is a flat surface's at normal incidence, and the colour is that of its mirror reflection in daylight. They and ε are means over polarisations. The film is free-standing and has that mean ε, and the sunlight is AM1.5G. The sphere is far smaller than the wavelength, and a value for a range is a mean over photon energy.", "The lowest plasmon is taken as the first energy at which ε₁ rises through zero with an ε₂ under 2, or under 5 if that zero is sharp. The strongest peak of energy loss can lie far higher. Over 8 eV ε₁ often grazes zero, so the plasmon can be many eV wide, and another zero could have counted. Its energy hasn't been tested against measurement."], "structure": {"cell": {"a": 6.939, "c": 4.862}, "sites": [["Zr", "8j", 0.3459, 0.8459, 0.25], ["Cu", "2a", 0, 0, 0], ["Zn", "2b", 0, 0, 0.5]], "relaxed_in": "r²SCAN", "starting_structure": "a calculated one from the Alexandria database"}, "values": {"unscreened_plasma_energy_of_free_electrons_eV": 3.03, "least_unscreened_plasma_energy_over_polarisations_eV": 2.69, "polarisation_of_plasmon_and_onset": "across c", "lowest_plasmon_eV": 16.11, "interband_onset_eV": null, "reflectance_percent": {"450 nm": 53, "550 nm": 59, "633 nm": 64, "650 nm": 65}, "permittivity_at_633_nm": {"ε1": -8.9, "ε2": 20}, "interband_ε2": {"0.5 eV": 109, "0.75 eV": 54, "1 eV": 47, "1.25 eV": 49, "1.5 eV": 37, "2 eV": 19, "3 eV": 14, "5 eV": 7.5}, "plasmonic_quality_−ε1/ε2_at_633_nm": 0.45, "colour_CIELAB": {"L*": 82, "a*": -1, "b*": 5, "C*": 5}, "sunlight_absorbed_by_an_opaque_piece_percent": 35, "daylight_through_a_10_nm_film_percent": 22, "width_of_hyperbolic_range_eV": 0.0, "absorption_of_a_small_sphere_in_water_um2_per_um3": {"400 to 700 nm": 17, "700 to 1350 nm": 3.7}, "mean_interband_ε2_from_800_to_2500_nm": 54}, "ground_state": {"method": "r²SCAN", "program": "dft", "energy_above_hull_meV_per_atom": 18, "magnetic_order": "none"}, "notes_on_the_results": {"notes": ["The free electrons' plasma energy is 3.03 eV (3.2 across c and 2.7 along c). The plasmon is given for light polarised across c, where the crystal conducts best. That polarisation's ε₁ first rises through zero at 6.64 eV, but with an ε₂ of 3.5 that is too damped to count as a plasmon. With such a loss a zero counts only if its width is under a fifth of its energy, and this one's width is 1.43 eV. The lowest zero that is sharp, or has little loss, is the plasmon at 16.11 eV.", "For light polarised across c, the ε₂ of the transitions between bands is already over 1 at 0.3 eV, the lowest energy that is looked at, so no onset is given. A clear window, in which it stays under 1 just above the plasmon, is looked for only where the plasmon lies under 5 eV.", "The absorption of a small sphere of it in water has no strong, clear peak between 0.5 and 5 eV, but rises to 73 μm² per μm³ by 5 eV. The sphere's plasmon needs ε₁ near −3.5 and a small ε₂.", "From 6.64 eV to 7.88 eV, ε₁ is negative for one polarisation and positive for another, and that is the widest of several such stretches. But to count as hyperbolic it has to be larger in size than ε₂ in both, and no such range is 0.05 eV wide. Within that stretch it comes nearest at 6.84 eV, where ε is 0.68 + 4.1i across c and −2.6 + 2.0i along c.", "The remaining notes are on the crystal's structure and ground state.", "Another structure of this formula, one from OQMD in space group P4/mmm, lies 7 meV per atom below the crystal."]}, "run_times": {"this_property": ["r²SCAN single point with independent-particle optics (6 atoms, 500 k-points, 250-point k-mesh for the optics, 96 bands, k·p interpolation between the k-points): 48 s on 4 vCPUs (AMD EPYC)."]}}